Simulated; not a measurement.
{"formula": "FeSb", "space_group": "P6_3/mmc", "property": "Bader charges", "method": {"name": "r²SCAN, with Bader's analysis of the density", "program": "our DFT code", "known_error": "In our tests on over 100 crystals, our DFT code's and VASP's mean charges of an element differed by 0.01 e in the median, and by about 0.3 e at most, in perchlorates, where our DFT code's match a calculation with all the electrons."}, "notes": ["A Bader charge is not an oxidation state: in a salt it's usually smaller, and in an alloy it also counts how the atoms share the space.", "Our own script averages the atoms' charges, and gives any maximum of the density on a bond between two like atoms of a non-metal or metalloid to those atoms.", "Electrons between the atoms, as in an electride, count as an atom's unless the density has a maximum there.", "The values leave out spin–orbit coupling.", "The remaining notes are on the crystal's structure and ground state.", "r²SCAN puts the magnetic metals Cr, Fe and Co too low in energy beside many of their compounds, so one that has been made can seem unstable, most of all where that element is among its competing phases.", "r²SCAN can give a metal moments that are too large, or that the real one lacks, and can choose the wrong order."], "caution": "The crystal's structure or ground state is in some doubt; see the notes after the results.", "values": {"mean_charges_e": {"Fe": 0.19, "Sb": -0.19}, "mean_basin_volumes_Å3": {"Fe": 12.9, "Sb": 24.0}}, "structure": {"cell": {"a": 4.087, "c": 5.107}, "sites": [["Fe", "2a", 0, 0, 0], ["Sb", "2c", "1/3", "2/3", 0.25]], "relaxed_in": "r²SCAN", "starting_structure": "a calculated one from the Materials Project"}, "ground_state": {"method": "r²SCAN", "program": "our DFT code", "energy_above_hull_meV_per_atom": 90, "magnetic_order": "antiferromagnetic"}, "notes_on_the_results": {"notes": ["The remaining notes are on the crystal's structure and ground state.", "In its magnetic order, a distortion strains the crystal by up to 1.1% and shifts atoms by up to 0.04 Å, which is averaged out in the structure that is given."]}, "run_times": {"this_property": ["Our DFT code, r²SCAN single point with Bader charges (16 atoms, 832 k-points, spin-polarised): 1.7 min on 16 vCPUs (AMD EPYC)."]}}